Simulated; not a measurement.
{"formula": "NaBaYWO6", "space_group": "F-43m", "property": "band gap", "method": {"name": "HSE06, without phonons or spin–orbit coupling, but for the values that name the coupling", "program": "dft", "known_error": "In our tests on 25 oxides of early transition metals to which it gave 2 to 4 eV, HSE06 missed the measured gap, mostly an edge of absorption, by 0.4 eV on average, and was usually too wide."}, "notes": ["The change that spin–orbit coupling makes to the gap is from HSE06 made self-consistent with it."], "structure": {"cell": {"a": 8.3}, "sites": [["Na", "4a", 0, 0, 0], ["Ba", "4b", 0.5, 0.5, 0.5], ["Y", "4c", 0.25, 0.25, 0.25], ["W", "4d", 0.75, 0.75, 0.75], ["O", "24g", 0.5186, 0.25, 0.25]], "relaxed_in": "r²SCAN", "starting_structure": "a calculated one from the Materials Project"}, "values": {"band_gap_eV": 3.93, "gap_type": "indirect, but nearly direct", "valence_top_at": "Γ", "conduction_bottom_at": "X", "least_direct_gap_eV": 3.96, "least_direct_gap_at": "X", "band_gap_with_spin_orbit_eV": 3.92, "gap_type_with_spin_orbit": "direct, or nearly so", "least_direct_gap_with_spin_orbit_eV": 3.92}, "ground_state": {"method": "r²SCAN", "program": "dft", "energy_above_hull_meV_per_atom": 44, "band_gap_eV": 2.95, "band_gap_with_spin_orbit_eV": 2.93, "magnetic_order": "none"}, "run_times": {"this_property": ["HSE06 single point (10 atoms, 4×4×4 k-mesh): 11 s on 16 vCPUs (Intel Xeon).", "HSE06 single point with band energies (10 atoms, 3×3×3 k-mesh, bands at 1 k-point): 6 s on 16 vCPUs (AMD EPYC).", "HSE06+SOC single point with band energies (10 atoms, 3×3×3 k-mesh, bands at 1 k-point): 31 s on 16 vCPUs (AMD EPYC).", "Together these used 13 vCPU-minutes."]}}